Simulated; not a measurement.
{"formula": "Li2Mo2O5(SeO3)2", "space_group": "Pmn2_1", "property": "relaxed structure and ground state", "method": {"name": "r²SCAN+rVV10", "program": "dft", "in_general": "The crystal is relaxed with density functional theory in a plane-wave PAW code, using r²SCAN+rVV10, with spin. That is r²SCAN, a meta-GGA functional, with the nonlocal rVV10 term for dispersion forces. DFT starts from a learned potential's guess (PET-MAD or PET-OMat) where that lies near the starting structure, and from the starting structure too where the guess goes far. A few collinear magnetic orders are tried wherever a moment survives, and the relaxation keeps the starting symmetry unless such an order lowers it. All this is at 0 K, for perfectly ordered crystals, without zero-point energy, spin–orbit coupling or a Hubbard U."}, "values": {"volume_Å3_per_atom": 12.74, "density_g_per_cm3": 4.14, "formation_energy_eV_per_atom": -1.754, "cohesive_energy_eV_per_atom": 4.81, "band_gap_eV": 2.69, "least_direct_gap_eV": 2.72, "magnetic_order": "none"}, "structure": {"cell": {"a": 8.236, "b": 16.538, "c": 19.079}, "sites": [["Li", "2a", 0, 0.0027, 0], ["Li", "2a", 0, 0.015, 0.4851], ["Li", "2a", 0, 0.4934, 0.2522], ["Li", "2a", 0, 0.4985, 0.732], ["Li", "4b", 0.2242, 0.3403, 0.4948], ["Li", "4b", 0.2256, 0.1666, 0.2421], ["Li", "4b", 0.2337, 0.6737, 0.4854], ["Li", "4b", 0.2343, 0.8377, 0.2444], ["Mo", "4b", 0.2026, 0.8623, 0.5699], ["Mo", "4b", 0.204, 0.8434, 0.0628], ["Mo", "4b", 0.2047, 0.0016, 0.8461], ["Mo", "4b", 0.2053, 0.6476, 0.8157], ["Mo", "4b", 0.2072, 0.4884, 0.0949], ["Mo", "4b", 0.2083, 0.3504, 0.8117], ["Se", "2a", 0, 0.0115, 0.2207], ["Se", "2a", 0, 0.1725, 0.881], ["Se", "2a", 0, 0.235, 0.3903], ["Se", "2a", 0, 0.2639, 0.6405], ["Se", "2a", 0, 0.2691, 0.1132], ["Se", "2a", 0, 0.4667, 0.9258], ["Se", "2a", 0, 0.519, 0.4664], ["Se", "2a", 0, 0.6578, 0.1263], ["Se", "2a", 0, 0.7038, 0.6737], ["Se", "2a", 0, 0.7832, 0.3677], ["Se", "2a", 0, 0.7994, 0.9193], ["Se", "2a", 0, 0.9838, 0.6778], ["O", "2a", 0, 0.0052, 0.7656], ["O", "2a", 0, 0.007, 0.8976], ["O", "2a", 0, 0.1048, 0.2502], ["O", "2a", 0, 0.1809, 0.6861], ["O", "2a", 0, 0.2688, 0.8483], ["O", "2a", 0, 0.2761, 0.0283], ["O", "2a", 0, 0.3119, 0.4448], ["O", "2a", 0, 0.4013, 0.7897], ["O", "2a", 0, 0.4804, 0.0145], ["O", "2a", 0, 0.4906, 0.1439], ["O", "2a", 0, 0.5984, 0.7861], ["O", "2a", 0, 0.6144, 0.4892], ["O", "2a", 0, 0.7251, 0.8577], ["O", "2a", 0, 0.754, 0.095], ["O", "2a", 0, 0.7858, 0.6196], ["O", "2a", 0, 0.8043, 0.2841], ["O", "2a", 0, 0.8911, 0.0318], ["O", "2a", 0, 0.9172, 0.55], ["O", "4b", 0.155, 0.1978, 0.1327], ["O", "4b", 0.1553, 0.2497, 0.5772], ["O", "4b", 0.156, 0.2565, 0.3303], ["O", "4b", 0.1569, 0.7276, 0.7284], ["O", "4b", 0.1566, 0.4745, 0.5162], ["O", "4b", 0.1563, 0.6156, 0.0798], ["O", "4b", 0.1581, 0.9643, 0.2676], ["O", "4b", 0.1608, 0.4018, 0.9169], ["O", "4b", 0.1592, 0.7122, 0.3774], ["O", "4b", 0.1613, 0.133, 0.8359], ["O", "4b", 0.1628, 0.9187, 0.6732], ["O", "4b", 0.1634, 0.7696, 0.9694], ["O", "4b", 0.1667, 0.9831, 0.4146], ["O", "4b", 0.166, 0.0912, 0.5227], ["O", "4b", 0.1675, 0.4109, 0.2671], ["O", "4b", 0.1685, 0.0638, 0.0417], ["O", "4b", 0.167, 0.5709, 0.2917], ["O", "4b", 0.1708, 0.4924, 0.6652], ["O", "4b", 0.2011, 0.8749, 0.1483], ["O", "4b", 0.2035, 0.792, 0.5038], ["O", "4b", 0.217, 0.8998, 0.8302], ["O", "4b", 0.223, 0.6098, 0.8991], ["O", "4b", 0.2374, 0.2868, 0.7415], ["O", "4b", 0.2393, 0.3868, 0.0799]], "relaxed_in": "r²SCAN+rVV10", "starting_structure": "a measured one from the Crystallography Open Database", "before_relaxation": {"space_group": "Pmn2_1", "cell": {"a": 8.269, "b": 16.655, "c": 19.232}, "sites": [["Li", "2a", 0, 0.0016, 0], ["Li", "2a", 0, 0.0117, 0.4862], ["Li", "2a", 0, 0.4912, 0.2506], ["Li", "2a", 0, 0.4953, 0.7346], ["Li", "4b", 0.216, 0.3392, 0.4954], ["Li", "4b", 0.223, 0.1666, 0.2443], ["Li", "4b", 0.234, 0.6741, 0.4864], ["Li", "4b", 0.235, 0.838, 0.2448], ["Mo", "4b", 0.2011, 0.8625, 0.5733], ["Mo", "4b", 0.2022, 0.8428, 0.0637], ["Mo", "4b", 0.2037, 0.0024, 0.8477], ["Mo", "4b", 0.2042, 0.6478, 0.8172], ["Mo", "4b", 0.2061, 0.4896, 0.0961], ["Mo", "4b", 0.2066, 0.3508, 0.8149], ["Se", "2a", 0, 0.0107, 0.2245], ["Se", "2a", 0, 0.1726, 0.8814], ["Se", "2a", 0, 0.2366, 0.3904], ["Se", "2a", 0, 0.2642, 0.6385], ["Se", "2a", 0, 0.2661, 0.1167], ["Se", "2a", 0, 0.4655, 0.9284], ["Se", "2a", 0, 0.5183, 0.4701], ["Se", "2a", 0, 0.6584, 0.1257], ["Se", "2a", 0, 0.7058, 0.6767], ["Se", "2a", 0, 0.7807, 0.3693], ["Se", "2a", 0, 0.7983, 0.9206], ["Se", "2a", 0, 0.9834, 0.6806], ["O", "2a", 0, 0.0039, 0.7673], ["O", "2a", 0, 0.0078, 0.8986], ["O", "2a", 0, 0.1024, 0.2551], ["O", "2a", 0, 0.1826, 0.6853], ["O", "2a", 0, 0.2693, 0.8493], ["O", "2a", 0, 0.274, 0.0322], ["O", "2a", 0, 0.3126, 0.4442], ["O", "2a", 0, 0.4021, 0.7925], ["O", "2a", 0, 0.4801, 0.0161], ["O", "2a", 0, 0.4916, 0.1455], ["O", "2a", 0, 0.5989, 0.7867], ["O", "2a", 0, 0.613, 0.4939], ["O", "2a", 0, 0.7242, 0.8604], ["O", "2a", 0, 0.7544, 0.0942], ["O", "2a", 0, 0.7878, 0.6239], ["O", "2a", 0, 0.8003, 0.2857], ["O", "2a", 0, 0.8915, 0.0326], ["O", "2a", 0, 0.9177, 0.5523], ["O", "4b", 0.1546, 0.1971, 0.1355], ["O", "4b", 0.1548, 0.2505, 0.578], ["O", "4b", 0.1555, 0.2572, 0.3317], ["O", "4b", 0.1561, 0.7279, 0.7305], ["O", "4b", 0.1567, 0.4736, 0.5182], ["O", "4b", 0.1572, 0.616, 0.0809], ["O", "4b", 0.157, 0.9625, 0.2691], ["O", "4b", 0.159, 0.4019, 0.92], ["O", "4b", 0.1586, 0.7119, 0.3798], ["O", "4b", 0.1604, 0.1331, 0.8372], ["O", "4b", 0.1613, 0.92, 0.6756], ["O", "4b", 0.162, 0.7701, 0.9706], ["O", "4b", 0.1678, 0.9822, 0.4151], ["O", "4b", 0.1704, 0.0925, 0.5247], ["O", "4b", 0.1696, 0.4099, 0.2693], ["O", "4b", 0.1714, 0.065, 0.0435], ["O", "4b", 0.1712, 0.5716, 0.2944], ["O", "4b", 0.172, 0.4907, 0.6656], ["O", "4b", 0.1996, 0.873, 0.1486], ["O", "4b", 0.2009, 0.7931, 0.5076], ["O", "4b", 0.217, 0.902, 0.8334], ["O", "4b", 0.2223, 0.6094, 0.8992], ["O", "4b", 0.2358, 0.2891, 0.7452], ["O", "4b", 0.2369, 0.3889, 0.0828]]}}, "measured": ["The calculation began from the structure of COD 4330274 (Inorganic Chemistry, 2012, doi:10.1021/ic301334c)."], "notes_on_the_results": {"notes": ["Relaxed Li₂Mo₂O₅(SeO₃)₂: space group Pmn2_1, 204 atoms in the primitive cell, 12.74 Å³ per atom, 4.14 g/cm³", "Neighbours: Li1 and Li4 have 4 O at 1.89 to 1.96 Å [LiO₄ tetrahedron, angles 94 to 114°]. Li2 and Li3 have 5 O at 1.96 to 2.07 Å [LiO₅ square pyramid]. Li5, Li6, Li7 and Li8 have 6 O at 1.95 to 2.48 Å. Mo1, Mo2, Mo3 and Mo6 have 6 O (2 at 1.70 to 1.72, 2 at 1.94 to 1.96 and 2 at 2.18 to 2.32 Å, the nearest two 102 to 104° apart) [MoO₆ octahedron, uneven bonds, angles 70 to 104°]. Mo4 and Mo5 have 6 O (2 at 1.70 to 1.72 and 4 at 1.95 to 2.30 Å, the nearest two 103 to 104° apart) [MoO₆ octahedron, uneven bonds, angles 71 to 104°]. Se1, Se2, Se3, Se4, Se5, Se6, Se7, Se8, Se9, Se10, Se11 and Se12 have 3 O at 1.62 to 1.78 Å [SeO₃ trigonal pyramid]. O1, O5, O9, O13, O14 and O15 have 1 Se at 1.70 to 1.71 Å and 2 Mo at 2.27 to 2.32 Å. O2, O8, O10, O11, O17 and O18 have 2 Mo at 1.94 to 1.96 Å and 1 Li at 1.94 to 2.07 Å. O3, O7, O12 and O16 have 1 Se at 1.63 to 1.64 Å and 2 Li at 2.13 to 2.16 Å. O4 and O6 have 1 Se at 1.62 Å and 2 Li at 2.47 to 2.48 Å. O19, O20, O21, O23, O25 and O27 have 1 Se at 1.76 to 1.78 Å, 1 Mo at 1.95 to 1.97 Å (Se–O–Mo 129 to 134°) and 1 Li at 2.23 to 2.32 Å. O22, O24, O26, O28, O29 and O30 have 1 Se at 1.71 to 1.72 Å, 1 Li at 2.01 to 2.14 Å and 1 Mo at 2.16 to 2.21 Å. O31, O32, O33, O34, O35, O36, O37, O38, O39, O40, O41 and O42 have 1 Mo at 1.70 to 1.72 Å and 1 Li at 1.89 to 2.07 Å. The shortest Li–Mo distance is 3.33 Å, Mo–Mo 3.34 Å and Li–Li 3.69 Å.", "Formation energy: −1.754 eV per atom, from bcc Li (space group Im-3m), bcc Mo (space group Im-3m), trigonal Se (space group P3_121) and O₂ molecules.", "Magnetism: no moments survive from a start with parallel spins.", "Band gap (r²SCAN+rVV10): 2.69 eV, indirect, from Γ to the zone-boundary point k = (0.5, 0.5, 0). The least direct gap is 2.72 eV, at the zone-boundary point k = (0.5, 0.5, 0). Here k is in the reciprocal axes of the conventional cell."]}, "run_times": {"this_calculation": ["The learned potential PET-MAD, first guess at the structure, which DFT may not use (204 atoms): 54 s on 4 vCPUs (Intel Xeon).", "r²SCAN+rVV10 single point, 2 runs (204 atoms): 2.9 min (4 k-points, spin-polarised) and 3.1 min (16 k-points) on 16 vCPUs (AMD EPYC).", "r²SCAN+rVV10 relaxation (204 atoms, 4 k-points, 8 steps): 4.8 min on 16 vCPUs (AMD EPYC).", "r²SCAN+rVV10 single point with band energies, 2 runs (204 atoms, 4 k-points): 4.9 min (bands at 15 k-points) and 6.8 min (bands at 21 k-points) on 16 vCPUs (AMD EPYC).", "Together these used 6.1 vCPU-hours."]}}